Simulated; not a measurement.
{"fragment": "cyclo[C(CH3)CH2CH2CH2CH]", "formula": "C6H10", "face": "Ir(100)", "about": "Part of a network of reactions for the thermal atomic layer deposition of Ir on itself. The slab was cut from the crystal at rev-vdW-DF2's lattice (a = 3.859 Å), and is 7.7 Å thick, with its lowest 60% of atoms held. In rev-vdW-DF2 its surface energy is 22% above that of the lowest face that was tried, (111). In rev-vdW-DF2's tests of this slab with Cl, CO and an adatom, a finer k-mesh than the energies' moved an energy of adsorption by up to 0.009 eV (0.5%), a wider cell (where the site was the same) by 0.02 eV (0.9%), and more held layers by 0.06 eV (3.3%), where the percentages are of those energies' mean size. This face is as it was cut. A real clean Ir(100) takes on a denser, nearly hexagonal top layer, which many adsorbates undo, and which wasn't calculated.", "method": "Plane-wave PAW DFT. rev-vdW-DF2 made the structures and vibrations, from starts that learned potentials proposed, and r²SCAN+rVV10, optB88-vdW and RPBE are single points on those structures. optB88-vdW is close kin to rev-vdW-DF2, so their agreement shows little, and RPBE has no dispersion, so it binds large fragments too weakly. A star marks what is adsorbed. Each fragment is alone in its cell on a clean face, where a film that grows is crowded and rough. Energies are electronic, with no zero-point energy unless they say so. The slab is Ir80, with its lowest 48 atoms held, in a cell of 1.19 nm² by 25 Å, with a dipole correction. Its k-mesh is 2×2 shifted for structures and 3×3 shifted for energies, which are extrapolated from a Gaussian smearing of 0.2 eV. Each energy had a search for lower electronic states. rev-vdW-DF2's also tested for a magnet, and the other methods have spin only where it found one. Free molecules and solids were relaxed in rev-vdW-DF2 too, in cells and meshes of their own, and each method has one cutoff for them and the slab. Atoms count as bonded within 1.22 times the sum of their covalent radii plus 0.1 Å, and hollows of different stacking aren't told apart. Wavenumbers are with the slab held still, so by the reduced mass the stretch of a bond to one of its atoms is too low, by up to about half where that atom is much the lighter.", "search": "The learned potential PET-MAD relaxed 112 starts, which were made by docking it at random sites. It then tried 96 changes to the lowest. Another learned potential relaxed 144 more starts. DFT relaxed 4 of the proposed structures.", "known_errors": ["Against 9 binding energies of H, O and small molecules on Ru, Rh and Ir, derived from measurements, the mean absolute error was 0.33 eV (29% of the mean size) in rev-vdW-DF2, 0.49 (43%) in r²SCAN+rVV10, 0.33 (29%) in optB88-vdW and 0.29 (25%) in RPBE. In rev-vdW-DF2, all of them were too strong. RPBE's error is mostly that of NH₃ and two alkanes, which it binds too weakly or not at all. In rev-vdW-DF2, 7 differences between them of over 0.2 eV (0.61 on average) were 25% off, and 100% had the right sign. So rev-vdW-DF2 missed our pass mark (0.2 eV and 25%, with differences under 50% off and 85% right in sign). Trends between faces are barely tested. No measured case had a halogen, a precursor or a large ligand, or was on Mo or a compound.", "A random 75 early fragments were searched again, about three times as hard and from another seed. In rev-vdW-DF2 that found a state over 0.1 eV lower (3% of a mean formation energy) in 6 of them, by at most 0.8 eV. The larger ones among them had had about 50 to 65 starts on PET-MAD, where later ones have 112."], "first_starts_that_became_something_else_on_PET-MAD": {"cyclo[C(CH3)CCH2CH2CH2]* + H*": 11}, "adsorption_energy_eV": {"reaction": "cyclo[C(CH3)CH2CH2CH2CH](g) → cyclo[C(CH3)CH2CH2CH2CH]*", "rev-vdW-DF2": -1.79, "r²SCAN+rVV10": -2.13, "optB88-vdW": -1.75, "RPBE": -0.21, "range": "1.92 eV, 131% of their mean size (0.38 eV without RPBE)", "signs": "agree"}, "formation_energy_eV": {"reaction": "6 CH4(g) → cyclo[C(CH3)CH2CH2CH2CH]* + 7 H2(g)", "rev-vdW-DF2": 3.45, "r²SCAN+rVV10": 3.82, "optB88-vdW": 3.5, "RPBE": 5.77, "range": "2.32 eV, 56% of their mean size (0.37 eV without RPBE)", "signs": "agree"}, "desorption": {"about": "Whole, by detailed balance with an ideal gas, assuming that every collision sticks with no barrier, on 15 sites a nm². It may react sooner. The adsorbate's atoms vibrate harmonically on a rigid slab, with imaginary modes and those under 50 cm⁻¹ raised to that, which understates the entropy of what is loosely bound.", "°C": [200, 300, 400], "rev-vdW-DF2_zero_point_change_on_adsorbing_eV": -0.07, "free_energy_of_adsorption_at_10_Pa_eV": {"rev-vdW-DF2": [-0.46, -0.17, 0.12], "r²SCAN+rVV10": [-0.8, -0.51, -0.22], "optB88-vdW": [-0.42, -0.13, 0.16]}, "log10_rate_constant_per_s": {"rev-vdW-DF2": [-1.0, 2.4, 4.7], "r²SCAN+rVV10": [-4.5, -0.5, 2.2], "optB88-vdW": [-0.5, 2.8, 5.1], "range": [4.0, 3.3, 2.9]}, "unbound_at_this_structure_or_too_weakly_bound_for_a_rate_in": ["RPBE"]}, "in_rev-vdW-DF2": {"bonded": "C to 1 Ir (×2)", "bonds_to_the_slab_Å": {"C5–Ir(s)": [2.15], "C6–Ir(s)": [2.13]}, "own_bonds_Å": {"C1–C5": 1.53, "C5–C6": 1.53, "C6–C8": 1.53, "C8–H9": 1.15, "C8–C11": 1.53, "C5–C14": 1.54, "C11–C14": 1.53, "C14–H15": 1.14}, "bader_charge_e": -0.02, "bader_charges_e": {"C1": 0.02, "C5": -0.08, "C6": -0.11, "C8": 0.02, "C11": 0.04, "C14": 0.02}, "work_function_eV": {"clean": 5.81, "with_it": 4.84}, "d_band_centre_of_the_bonded_atoms_when_clean_eV": -2.02, "largest_move_of_a_slab_atom_Å": 0.07, "wavenumbers_cm-1": "73 93 100 185 196 227 268 283 325 419 501 571 684 747 807 821 881 897 911 960 978 982 1010 1039 1112 1131 1160 1178 1202 1218 1254 1271 1334 1341 1346 1405 1415 1423 2356 2381 2863 2912 2924 2944 2996 2997 3002 3003", "poses_and_their_eV_above_it_on_the_structures_mesh": [["C to 1 Ir (×2)", 0.0], ["C to 1 Ir (×2)", 0.06], ["C to 1 Ir (×2)", 0.09], ["C to 1 Ir; C to 2 Ir", 0.19]], "structure_Å": "C1 0.00 0.00 2.89; H2 -1.10 0.04 2.84; H3 0.30 -0.06 3.96; H4 0.39 0.95 2.49; C5 0.57 -1.20 2.14; C6 2.09 -1.24 2.09; H7 2.55 -0.34 2.54; C8 2.53 -2.53 2.78; H9 2.70 -3.38 2.04; H10 3.50 -2.44 3.30; C11 1.34 -2.93 3.65; H12 1.33 -4.00 3.93; H13 1.33 -2.34 4.58; C14 0.14 -2.53 2.78; H15 0.01 -3.36 2.01; H16 -0.83 -2.47 3.29; Ir(s) 0.01 -1.08 0.06; Ir(s) 2.71 -1.08 0.06"}, "run_times": ["a search for a fragment's poses with the learned potential PET-MAD (96 atoms): 677 s on 16 vCPUs (AMD EPYC).", "relaxations with a learned potential, and not DFT (96 atoms): 9 s on one shared H100.", "rev-vdW-DF2 relaxation of a slab, 5 runs (80 to 96 atoms): 58 to 418 s each on 16 vCPUs (AMD EPYC, Intel Xeon).", "rev-vdW-DF2 single point on a slab, with a search for lower electronic states, 3 runs (80 to 96 atoms): 29 to 956 s each on 16 vCPUs (AMD EPYC, Intel Xeon).", "r²SCAN+rVV10 single point on a slab, with a search for lower electronic states, 2 runs (80 to 96 atoms): 193 to 258 s each on 16 vCPUs (AMD EPYC).", "optB88-vdW single point on a slab, with a search for lower electronic states, 2 runs (80 to 96 atoms): 49 to 111 s each on 16 vCPUs (AMD EPYC).", "RPBE single point on a slab, with a search for lower electronic states, 2 runs (80 to 96 atoms): 56 to 115 s each on 16 vCPUs (AMD EPYC, Intel Xeon).", "rev-vdW-DF2 force constants of an adsorbate by finite differences in the DFT code, 3 runs (96 atoms): 1,150 to 1,904 s each on 16 vCPUs (Intel Xeon)."]}